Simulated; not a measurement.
{"series": "Ions by the loss of OH2 from Zr(OH2)X4, in the gas", "what_changes": "the ligand X", "about": "These values are gathered from the members' own records, and the series may have further members that aren't given here. A pair of members is compared in the methods that have both. The methods disagree on it if two put it in opposite orders, each by more than any stated margin, and it's otherwise too close to tell if one is within that margin. Signs are counted likewise. A percentage is null where the mean size is within the margin. Agreement between methods doesn't show that they're right.", "quantities": [{"quantity": "the threshold at 0 K of dissociative ionisation, in eV", "methods_and_checks": ["A threshold is the least energy that an electron has to bring for the parts at rest, with no barrier or resonance calculated, and a negative one means that the step gives out energy. Single points in PySCF, in a triple-zeta basis with diffuse functions (quadruple zeta for CCSD(T)), on ωB97X-D3(BJ) structures, with a shared spin–orbit shift and, unless the value is vertical, zero-point energy. A member may never have been made. Each ion has the lowest form that any start reached. Other isomers weren't searched for, and may lie lower. The check that follows covers only the members that are marked as within it. On 16 measured thresholds of dissociative ionisation (of halomethanes, three hydrides and three carbonyls), ωB97M-V is off by a mean of 0.25 eV (2.1%), which passes the limit of 3% that was set beforehand, as do its trends."], "members": [{"member": "e⁻ + ZrF4(OH2) → ZrF4⁺ + H2O + 2 e⁻ (X = F)", "ωB97M-V": 14.51, "PBE0-D3(BJ)": 14.29, "r²SCAN-D4": 14.16, "B2GP-PLYP-D3(BJ)": 14.75, "CCSD(T)": 14.84}, {"member": "e⁻ + ZrCl4(OH2) → ZrCl4⁺ + H2O + 2 e⁻ (X = Cl)", "ωB97M-V": 11.94, "PBE0-D3(BJ)": 11.7, "r²SCAN-D4": 11.68, "B2GP-PLYP-D3(BJ)": 11.92, "CCSD(T)": 12.02}, {"member": "e⁻ + Zr(OMe)4(OH2) → Zr(OMe)4⁺ + H2O + 2 e⁻ (X = OMe, methoxo)", "ωB97M-V": 9.39, "PBE0-D3(BJ)": 9.17, "r²SCAN-D4": 9.08, "B2GP-PLYP-D3(BJ)": 9.42}], "agreement": {"margin": 0.05, "all methods": {"on_each_member's_sign": {"agree": 3, "disagree": 0}, "on_each_pair's_order": {"agree": 3, "disagree": 0}}, "PBE0-D3(BJ) against ωB97M-V": {"on_each_member's_sign": {"agree": 3, "disagree": 0}, "on_each_pair's_order": {"agree": 3, "disagree": 0}, "mean_difference": -0.227, "mean_absolute_difference_as_percent_of_the_mean_size": 1.9, "mean_absolute_difference_in_changes_between_members_as_percent_of_their_mean_size": 0.4}, "r²SCAN-D4 against ωB97M-V": {"on_each_member's_sign": {"agree": 3, "disagree": 0}, "on_each_pair's_order": {"agree": 3, "disagree": 0}, "mean_difference": -0.307, "mean_absolute_difference_as_percent_of_the_mean_size": 2.6, "mean_absolute_difference_in_changes_between_members_as_percent_of_their_mean_size": 1.8}, "B2GP-PLYP-D3(BJ) against ωB97M-V": {"on_each_member's_sign": {"agree": 3, "disagree": 0}, "on_each_pair's_order": {"agree": 3, "disagree": 0}, "mean_difference": 0.0833, "mean_absolute_difference_as_percent_of_the_mean_size": 0.8, "mean_absolute_difference_in_changes_between_members_as_percent_of_their_mean_size": 5.1}, "CCSD(T) against ωB97M-V": {"on_each_member's_sign": {"agree": 2, "disagree": 0}, "on_each_pair's_order": {"agree": 1, "disagree": 0}, "mean_difference": 0.205, "mean_absolute_difference_as_percent_of_the_mean_size": 1.6, "mean_absolute_difference_in_changes_between_members_as_percent_of_their_mean_size": 9.7}}}, {"quantity": "the threshold at 0 K of dissociative attachment, with the electron on what remains, in eV", "methods_and_checks": ["A threshold is the least energy that an electron has to bring for the parts at rest, with no barrier or resonance calculated, and a negative one means that the step gives out energy. Single points in PySCF, in a triple-zeta basis with diffuse functions (quadruple zeta for CCSD(T)), on ωB97X-D3(BJ) structures, with a shared spin–orbit shift and, unless the value is vertical, zero-point energy. A member may never have been made. Each ion has the lowest form that any start reached. Other isomers weren't searched for, and may lie lower. Thresholds of attachment aren't checked against measurements."], "members": [{"member": "e⁻ + ZrF4(OH2) → ZrF4⁻ + H2O (X = F)", "ωB97M-V": 0.16, "PBE0-D3(BJ)": 0.09, "r²SCAN-D4": 0.12, "B2GP-PLYP-D3(BJ)": 0.17, "CCSD(T)": 0.16}, {"member": "e⁻ + ZrCl4(OH2) → ZrCl4⁻ + H2O (X = Cl)", "ωB97M-V": -1.05, "PBE0-D3(BJ)": -1.0, "r²SCAN-D4": -0.91, "B2GP-PLYP-D3(BJ)": -0.9, "CCSD(T)": -0.95}, {"member": "e⁻ + Zr(OMe)4(OH2) → Zr(OMe)4⁻ + H2O (X = OMe, methoxo)", "ωB97M-V": 0.93, "PBE0-D3(BJ)": 0.84, "r²SCAN-D4": 0.77, "B2GP-PLYP-D3(BJ)": 1.0}], "agreement": {"margin": 0.05, "all methods": {"on_each_member's_sign": {"agree": 3, "disagree": 0}, "on_each_pair's_order": {"agree": 3, "disagree": 0}}, "PBE0-D3(BJ) against ωB97M-V": {"on_each_member's_sign": {"agree": 3, "disagree": 0}, "on_each_pair's_order": {"agree": 3, "disagree": 0}, "mean_difference": -0.0367, "mean_absolute_difference_as_percent_of_the_mean_size": 9.8, "mean_absolute_difference_in_changes_between_members_as_percent_of_their_mean_size": 7.1}, "r²SCAN-D4 against ωB97M-V": {"on_each_member's_sign": {"agree": 3, "disagree": 0}, "on_each_pair's_order": {"agree": 3, "disagree": 0}, "mean_difference": -0.02, "mean_absolute_difference_as_percent_of_the_mean_size": 15.9, "mean_absolute_difference_in_changes_between_members_as_percent_of_their_mean_size": 15.2}, "B2GP-PLYP-D3(BJ) against ωB97M-V": {"on_each_member's_sign": {"agree": 3, "disagree": 0}, "on_each_pair's_order": {"agree": 3, "disagree": 0}, "mean_difference": 0.0767, "mean_absolute_difference_as_percent_of_the_mean_size": 10.7, "mean_absolute_difference_in_changes_between_members_as_percent_of_their_mean_size": 7.1}, "CCSD(T) against ωB97M-V": {"on_each_member's_sign": {"agree": 2, "disagree": 0}, "on_each_pair's_order": {"agree": 1, "disagree": 0}, "mean_difference": 0.05, "mean_absolute_difference_as_percent_of_the_mean_size": 8.3, "mean_absolute_difference_in_changes_between_members_as_percent_of_their_mean_size": 8.3}}}]}